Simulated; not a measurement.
{"formula": "Y2PtSe", "space_group": "R-3m", "property": "orbital make-up of the electronic states", "method": {"name": "r²SCAN, with Löwdin's projections of the states", "program": "our DFT code", "known_error": "In our tests on 61 crystals, our DFT code and VASP agreed within 0.05 eV on a centre and 1 point on a share nine times in ten, but another choice of orbitals often changes a share by 10 to 60% of itself, and typically moves a centre by 0.1 eV, or by 0.3 for an early metal's d and 0.7 for a metal's p."}, "notes": ["Our DFT code projects the states on free atoms' orbitals, made orthogonal by Löwdin's method, and our own script averages over energy, so counts and shares are approximate.", "A shell's centre is the mean energy of the middle 80% of its filled states, over all its element's atoms, and its marks are the means around their 10% and 90% points. Its count includes its share of the bonds, so a formally empty shell has one too.", "Energies are from the Fermi level, and states are counted down to −12 eV, or −17 for Y 4d and Se 4p. A shell may have gaps between its marks, so its centre is a mean and needn't be a level. Weight in a distant band can pull a mark far out, and the centre too.", "Densities of states are of both spins, and are converged to about 5%, except beside narrow peaks and in dips. Those at the Fermi level are averaged over about 0.1 eV, so beside a steep edge they take in its tail.", "The rest of the states lies in shells that aren't named, such as most elements' outer s, or in no orbital, as between the atoms. Most metals' empty p shells aren't projected on, so their neighbours' counts and shares take in part of that weight.", "The d shell of Y is wide enough to take in part of the neighbours' states, so its weight in the filled states and at the Fermi level can be too high.", "These states are calculated without spin–orbit coupling, which would split Pt 5d and Se 4p."], "structure": {"cell": {"a": 4.016, "c": 21.06}, "sites": [["Y", "6c", 0, 0, 0.2563], ["Pt", "3a", 0, 0, 0], ["Se", "3b", 0, 0, 0.5]], "relaxed_in": "r²SCAN", "starting_structure": "a calculated one from the Alexandria database"}, "values": {"filled_shells": {"Y 4d": {"electrons_per_atom": 1.9, "centre_eV": -3.01, "lower_mark_eV": -6.5, "upper_mark_eV": -0.2}, "Pt 5d": {"electrons_per_atom": 9.0, "centre_eV": -3.62, "lower_mark_eV": -4.3, "upper_mark_eV": -2.9}, "Se 4p": {"electrons_per_atom": 4.7, "centre_eV": -4.08, "lower_mark_eV": -5.3, "upper_mark_eV": -2.9}}, "states_at_the_fermi_level_per_eV_per_atom": 0.71, "mean_states_per_eV_per_atom_in_ranges_from_the_fermi_level": {"−1.5 to 0 eV": 0.33, "−0.3 to 0 eV": 0.66, "0 to 0.3 eV": 0.6, "0 to 1.5 eV": 0.61}, "shares_at_the_fermi_level_percent": {"Y 4d": 67, "Se 4p": 4, "Pt 5d": 3, "the rest": 26}, "states_at_the_fermi_level_per_eV_per_atom_of_its_element": {"Y 4d": 0.95, "Pt 5d": 0.088, "Se 4p": 0.11}}, "ground_state": {"method": "r²SCAN", "program": "our DFT code", "energy_above_hull_meV_per_atom": 65, "magnetic_order": "none"}, "notes_on_the_results": {"notes": ["Within 1.5 eV of the Fermi level the density of states, per eV and atom and averaged over about 0.1 eV, is highest (1.17) at +1.40 eV. Within 1.5 eV of the Fermi level it is lowest (0.019) at the lower end of that range.", "The remaining notes are on the crystal's structure and ground state.", "Another structure of this formula, one from Alexandria in space group Cmcm, lies 42 meV per atom below the crystal."]}, "run_times": {"this_property": ["Our DFT code, r²SCAN single point with density of states (4 atoms, 10×10×10 k-mesh, 19×19×19 k-mesh for the density of states): 17 s on 16 vCPUs (Intel Xeon)."]}}